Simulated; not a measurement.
{"formula": "Tl4GeSiS6", "space_group": "P1", "property": "effective masses", "method": {"name": "r²SCAN+rVV10 without spin–orbit coupling or phonons, as the bare bands' conductivity masses, averaged over each edge's carriers at 300 K", "program": "The DFT code and BoltzTraP2 26.3.1", "known_error": "In our tests against HSE06 with spin–orbit coupling, r²SCAN's mean masses were 8% off for the electrons of 12 semiconductors and 13% off for the holes of nine, which were mostly too light."}, "notes": ["A carrier's mass is the harmonic mean over directions.", "The distance to the next band is the least at one k-point, among the states within 0.1 eV of the edge.", "Spin–orbit coupling on its heavy atoms can change the masses markedly.", "Coordinates of k are in the reciprocal axes of the conventional cell.", "The remaining notes are on the crystal's structure and ground state.", "The gap in r²SCAN+rVV10 is typically 20 to 30% too narrow, by our tests."], "structure": {"cell": {"a": 6.689, "b": 6.597, "c": 8.36, "alpha": 90.88, "beta": 68.49, "gamma": 68.04}, "sites": [["Tl", "1a", 0, 0, 0], ["Tl", "1a", 0.1413, 0.2563, 0.4384], ["Tl", "1a", 0.3661, 0.3743, 0.7804], ["Tl", "1a", 0.5122, 0.6236, 0.2226], ["Ge", "1a", 0.6856, 0.7692, 0.7929], ["Si", "1a", 0.8235, 0.8628, 0.4272], ["S", "1a", 0.0008, 0.6156, 0.2054], ["S", "1a", 0.0136, 0.7948, 0.5977], ["S", "1a", 0.4978, 0.0274, 0.0225], ["S", "1a", 0.5009, 0.8434, 0.606], ["S", "1a", 0.7493, 0.1873, 0.3782], ["S", "1a", 0.7667, 0.4302, 0.8387]], "relaxed_in": "r²SCAN+rVV10", "starting_structure": "a calculated one from the Open Quantum Materials Database"}, "values": {"electron_mass_mₑ": 0.51, "electron_masses_by_direction_mₑ": {"at 14° from [01−1]": 0.29, "at 4° from [1−1−1]": 0.62, "at 5° from a": 1.2}, "electron_density_of_states_mass_mₑ": 0.9, "effective_density_of_conduction_states_at_300_K_per_cm3": 2.1e+19, "conduction_bottom_at": "near k = (−0.03, 0.2, 0.42)", "distance_to_the_next_conduction_band_eV": 0.85, "hole_mass_mₑ": 0.97, "hole_masses_by_direction_mₑ": {"at 9° from a": 0.56, "at 20° from the normal to the ab plane": 0.97, "at 11° from the normal to the ac plane": 3.6}, "hole_density_of_states_mass_mₑ": 1.9, "effective_density_of_valence_states_at_300_K_per_cm3": 6.4e+19, "valence_top_at": "near k = (0.58, 0.33, 0)", "distance_to_the_next_valence_band_eV": 0.03}, "ground_state": {"method": "r²SCAN+rVV10", "program": "dft", "energy_above_hull_meV_per_atom": 1, "magnetic_order": "none"}, "run_times": {"this_property": ["r²SCAN+rVV10 single point with band energies, 5 runs (12 atoms, 36 k-points): from 17 s (bands at 276 k-points) to 24 s (bands at 320 k-points) on 16 vCPUs, summing to 1.7 min.", "r²SCAN+rVV10 single point with band energies (12 atoms, 36 k-points, bands at 2 k-points): 15 s on 4 vCPUs (Intel Xeon).", "BoltzTraP2, band interpolation and Boltzmann transport (12 atoms, 5 bands, 591 irreducible k-points): 9 s on 4 vCPUs (AMD EPYC).", "Together these used 29 vCPU-minutes."]}}